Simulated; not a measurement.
{"formula": "ZrFeAl4", "space_group": "Pmma", "property": "magnetic moments under pressure", "method": {"name": "r²SCAN, from cells of slightly less and more volume with the shape and atoms relaxed, at 0 K", "program": "dft", "known_error": "In our tests of r²SCAN on three strongly magnetic metals, the net moment's fall with pressure was within 12% of the measured one in two of them, but three times too small in YFe₂, and in 29 crystals whose d ln m/d ln V was 1 or more, another meta-GGA found no magnetic order in half, and typically differed by a factor of two in the rest."}, "notes": ["The remaining notes are on the crystal's structure and ground state.", "r²SCAN puts the magnetic metals Cr, Fe and Co too low in energy beside many of their compounds, so one that has been made can seem unstable, most of all where that element is among its competing phases.", "r²SCAN can give a metal moments that are too large, or that the real one lacks, and can choose the wrong order."], "structure": {"cell": {"a": 7.437, "b": 3.938, "c": 6.49}, "sites": [["Zr", "2e", 0.25, 0, 0.3841], ["Fe", "2e", 0.25, 0, 0.7913], ["Al", "2a", 0, 0, 0], ["Al", "2f", 0.25, 0.5, 0.0436], ["Al", "4j", 0.0656, 0.5, 0.6864]], "relaxed_in": "r²SCAN", "starting_structure": "a calculated one from the Alexandria database"}, "values": {"log_moment_slope_with_log_volume": 6.64, "hydrostatic_bulk_modulus_GPa": 112}, "ground_state": {"method": "r²SCAN", "program": "dft", "energy_above_hull_meV_per_atom": 131, "magnetic_order": "antiferromagnetic"}, "notes_on_the_results": {"notes": ["With 2% less and more volume (steps of 0.02 in ln V), and the shape and atoms relaxed, in the same magnetic order, the pressure changes by +2.35 and −2.15 GPa, which is a bulk modulus of 112 GPa. Each 1% of volume changes a by 0.43%, b by 0.29% and c by 0.28%.", "The integral of the spin density's size, which is 0.25 μB per atom, changes by −14.00% when squeezed and by +12.56% when stretched, so d ln m/d ln V is 6.64."]}, "run_times": {"this_property": ["r²SCAN relaxation in a fixed cell, 6 runs (24 atoms, 240 k-points, spin-polarised): from 53 s (3 steps) to 2.3 min (4 steps) on 16 vCPUs (Intel Xeon), summing to 7.7 min."]}}